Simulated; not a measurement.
{"formula": "C6H14O6", "space_group": "P2_1", "property": "spin–orbit splittings at the band edges", "method": {"name": "r²SCAN with spin–orbit coupling", "program": "dft", "known_error": "In our tests on 11 semiconductors with no atom heavier than tellurium, r²SCAN's split-off energies were typically 5% under the measured ones (in Carrier and Wei, arXiv:cond-mat/0403409), while its gaps are usually too narrow, and its spin splittings have had only one test against measurement (Sakano et al., arXiv:1205.3005)."}, "notes": ["The bands, and so the gap, were made self-consistent with spin–orbit coupling, with no atom moved.", "Coordinates of k are in the reciprocal axes of the conventional cell.", "The remaining notes are on the crystal's structure and ground state.", "In a crystal of molecules, the gap in r²SCAN+rVV10 was typically 35 to 45% narrower than by G₀W₀ in our tests."], "values": {"r²SCAN_gap_without_the_coupling_eV": 5.95, "r²SCAN_gap_with_the_coupling_eV": 5.95, "valence_top_at": "near k = (0.02, 0, 0.37)", "conduction_bottom_at": "near k = (0.05, 0, −0.02)", "valence_spin_splitting_meV": 1, "conduction_spin_splitting_meV": 0}, "structure": {"cell": {"a": 4.826, "b": 18.212, "c": 4.911, "beta": 118.12}, "sites": [["C", "2a", 0.0824, 0, 0.3153], ["C", "2a", 0.0812, 0.1392, 0.3671], ["C", "2a", 0.1251, 0.8615, 0.3388], ["C", "2a", 0.2455, 0.2104, 0.3669], ["C", "2a", 0.2545, 0.0721, 0.3358], ["C", "2a", 0.2836, 0.9332, 0.3357], ["H", "2a", 0.0831, 0.1359, 0.5911], ["H", "2a", 0.1306, 0.4986, 0.9085], ["H", "2a", 0.1432, 0.9757, 0.742], ["H", "2a", 0.1258, 0.8563, 0.5619], ["H", "2a", 0.1054, 0.2564, 0.3783], ["H", "2a", 0.2368, 0.3069, 0.978], ["H", "2a", 0.2633, 0.8162, 0.318], ["H", "2a", 0.2798, 0.6175, 0.0577], ["H", "2a", 0.2777, 0.0772, 0.1247], ["H", "2a", 0.2918, 0.5457, 0.4478], ["H", "2a", 0.462, 0.1927, 0.1171], ["H", "2a", 0.4761, 0.2121, 0.5723], ["H", "2a", 0.5052, 0.9356, 0.5527], ["H", "2a", 0.53, 0.9067, 0.116], ["O", "2a", 0.0192, 0.4953, 0.4576], ["O", "2a", 0.1874, 0.3585, 0.9086], ["O", "2a", 0.24, 0.6403, 0.861], ["O", "2a", 0.2758, 0.2201, 0.0939], ["O", "2a", 0.348, 0.9376, 0.082], ["O", "2a", 0.4423, 0.5733, 0.4027]], "relaxed_in": "r²SCAN+rVV10", "starting_structure": "a measured one from the Crystallography Open Database"}, "ground_state": {"method": "r²SCAN+rVV10", "program": "dft", "energy_above_hull_meV_per_atom": 179, "magnetic_order": "none"}, "notes_on_the_results": {"notes": ["Without the coupling, neither edge is a threefold level that lies clear of the other bands, so no split-off energy is given.", "Spins at the valence edge: the band's two branches lie within 1 meV of each other. The edge lies 0.169 Å⁻¹ from the zone-boundary point k = (0, 0, 0.5), where time reversal makes them meet, and 10 meV higher than the band there. That is more than the splitting, so the edge has been moved by something else, and no linear coefficient describes it.", "Spins at the conduction edge: the band's two branches lie within 1 meV of each other. The edge lies 0.068 Å⁻¹ from Γ, where time reversal makes them meet, and 3.4 meV lower than the band there. That is more than the splitting, so the edge has been moved by something else, and no linear coefficient describes it."]}, "run_times": {"this_property": ["r²SCAN single point (52 atoms, 24 k-points): 24 s on 4 vCPUs (Intel Xeon).", "r²SCAN single point (52 atoms, 128 k-points): 21 s on 16 vCPUs (AMD EPYC).", "r²SCAN single point with band energies, 3 runs (52 atoms, 24 k-points): from 9 s (bands at 23 k-points) to 19 s (bands at 68 k-points) on 16 vCPUs (AMD EPYC), summing to 40 s.", "r²SCAN+SOC single point with band energies (52 atoms, 24 k-points, with a search for the band edges over many further k-points): 1.7 min on 16 vCPUs (AMD EPYC).", "Together these used 45 vCPU-minutes."]}}